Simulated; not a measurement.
{"formula": "Mn(HSO4)2", "space_group": "P2_1/c", "property": "lattice thermal conductivity", "of": {"temperature_K": 300}, "method": {"name": "the phonons' Boltzmann equation with three-phonon, four-phonon and isotope scattering but none by spins, and wave-like tunnelling between branches, on forces from r²SCAN+U", "program": "The DFT code, phono3py 4.13 and FourPhonon 1.3, with our own scripts for the force constants", "known_error": "In our tests near 300 K, some in PBEsol, crystals that were too anharmonic for this method or had imaginary modes came out at 0.3 to 4 times the measured value."}, "notes": ["The crystal is taken as perfectly ordered, and any mixing of its elements on one kind of site, as in a solid solution, would usually lower the conductivity, and greatly if their masses differ widely.", "The forces are those of the antiferromagnetic state that was calculated, at 0 K. Heat that the spins carry is left out, and so is their scattering of phonons. That scattering would lower the lattice's part, above all where the spins are disordered. In our test at 300 K, MnF₂, MnO and MnTe, and NiO and Fe₂O₃ with a U, came out at 0.7 to 1.4 times their measured conductivities, but Cr₂O₃ at 3.4 times.", "An element's sites are numbered in the order in which the structure lists them.", "Wavevectors q are in the reciprocal axes of the conventional cell.", "The remaining notes are on the crystal's structure and ground state.", "In our tests on oxides of divalent Mn or Ni, the gap in r²SCAN with a U was mostly too narrow, by up to 1.8 eV.", "r²SCAN+U can choose the wrong magnetic order, or give one to a crystal that really has none."], "caution": "Some of these results are doubtful; see the notes after them.", "structure": {"cell": {"a": 5.043, "b": 8.433, "c": 8.273, "beta": 116.54}, "sites": [["Mn", "2a", 0, 0, 0], ["H", "4e", 0.4341, 0.0166, 0.6514], ["S", "4e", 0.3367, 0.6788, 0.2751], ["O", "4e", 0.0841, 0.6254, 0.3008], ["O", "4e", 0.3055, 0.6549, 0.7171], ["O", "4e", 0.3342, 0.5871, 0.1104], ["O", "4e", 0.38, 0.1507, 0.0682]], "relaxed_in": "r²SCAN+U (U = 1.7 eV on Mn)", "starting_structure": "a calculated one from the Materials Project"}, "values": {"conductivity_W_per_m_K": null}, "ground_state": {"method": "r²SCAN+U", "program": "dft", "energy_above_hull_meV_per_atom": 0, "magnetic_order": "antiferromagnetic"}, "notes_on_the_results": {"notes": ["The conductivity isn't settled, since the calculation gives its phonons a mean width of 22.4% of their frequencies, counting none as over 100%, which is too wide for the method, whose limit is 8%. That width may be the method's error, since the crystal has stiff bonds, with phonons up to 3355 cm⁻¹, and where such bonds swing, as in a molecular ion, this method can overstate four-phonon scattering. Without four-phonon scattering, whose calculated rates are unsure once they are so high, the mean width would be 3.3%. The fitted force constants give no imaginary phonon.", "The solution itself came to 1.17 W/(m K), as a mean over directions. That and the figures below may be far off, and count as no values. In our tests, crystals that were too anharmonic mostly came out at 0.4 to 0.9 times their measured conductivities, but CuI at 4 times. The force constants were fitted to the forces in 70 randomly displaced supercells, with Born charges found by perturbation theory with PBEsol+U, on the crystal as relaxed in that, with a U of 3.9 eV on Mn.", "By direction, the solution came to 1.10 W/(m K) along a, 1.52 along b and 0.85 along c, and its principal values are 0.85, 1.15 and 1.52. The lowest lies 3° from c.", "The heat capacity is 2.01 MJ/(m³ K). In displacements as large as classical thermal motion's, the cubic forces are 15% of the harmonic ones. The strongest bonds set that figure, which says little of a loosely held atom. Over all the modes, most of which carry little heat, the phonons' widths are on average 22.4% of their frequencies, and would be 3.3% without four-phonon scattering. Four-phonon collisions make 58% of the scattering of those that carry the heat.", "Half of the heat is carried by phonons below 44 cm⁻¹, and nine tenths below 228, in a spectrum that reaches 3355 and whose widest gap runs from 1351 to 3259. Half is carried by free paths of over 2.6 nm, in modes that hold 0.95% of the heat capacity. Half is carried by phonons that are faster than 2.0 km/s, and half by those that live longer than 1.4 ps. These medians follow whichever modes still carry the heat, so more scattering can raise them.", "By frequency, in steps of 50 cm⁻¹ from zero, the shares of the heat are 55, 16, 7, 8, 7 and 4%, with 2% above 300. By branch, counted from the lowest at each wavevector, the first 6 carry 19, 30, 12, 4, 3 and 1%, and the other 72 together 31%.", "These are the 8 modes with the largest shares of the heat on this mesh of 225 wavevectors, each with its number of equivalent wavevectors, its frequency, speed and lifetime, and their joint share: branch 3 at q = (0, 0, 1/5), ×2, 31 cm⁻¹, 3.4 km/s, 5.8 ps, 4.3%; branch 2 at q = (1/9, 0, −1/5), ×2, 26 cm⁻¹, 2.7 km/s, 8.2 ps, 3.9%; branch 2 at q = (0, 1/5, 0), ×2, 23 cm⁻¹, 2.8 km/s, 7.4 ps, 3.5%; branch 1 at q = (1/9, 0, 0), ×2, 20 cm⁻¹, 2.3 km/s, 10 ps, 3.0%; branch 2 at q = (1/9, 1/5, 0), ×4, 30 cm⁻¹, 2.6 km/s, 4.0 ps, 2.8%; branch 2 at q = (0, 1/5, 1/5), ×4, 29 cm⁻¹, 2.2 km/s, 4.9 ps, 2.6%; branch 2 at q = (1/9, 1/5, −1/5), ×4, 30 cm⁻¹, 2.6 km/s, 3.5 ps, 2.5%; branch 2 at q = (0, 0, 1/5), ×2, 24 cm⁻¹, 2.5 km/s, 5.7 ps, 2.3%. The modes nearest Γ also stand for the longer waves that the mesh misses, so their shares, and those of the lowest frequencies, depend on the mesh. The four-phonon rates are sampled at random, so the lifetime and share of a mode that is scattered mostly that way can be far off.", "It would be 73% higher without four-phonon scattering, the same with one isotope of each element, and the same by relaxation times, which treat every collision as resisting the flow. Tunnelling between modes gives 70% of it, or 0.83 W/(m K), which is left out of the shares of the heat above. Our own correction for the longest sound waves, which phono3py's mesh samples poorly, gives 5% of the conductivity. In grains of 100 nm, whose walls scatter every phonon, it is 1.15 W/(m K), or 98% as much. That includes 0.83 W/(m K) of tunnelling, which was calculated again with the walls' scattering added to the modes' widths. Of the heat in those grains, tunnelling aside, half is carried below 47 cm⁻¹ and nine tenths below 232, and the lowest three branches carry 59%. With tunnelling, the conductivity within such a grain is 1.08 W/(m K) along a, 1.49 along b and 0.83 along c. Tunnelling isn't calculated again for the mean values without four-phonon scattering and with one isotope of each element, but is held at 0.83 W/(m K).", "By the fitted force constants, the lowest optical mode at Γ is 50 cm⁻¹, with 72% of its kinetic energy on O (32% on O3 and 27% on O1), 17% on S and 11% on Mn; and the lowest mode of the waves that double the cell, at q = (0, 1/2, 0), is 42 cm⁻¹, moving the atoms mostly along a, with 62% of its kinetic energy on O (23% on O3 and 22% on O1), 22% on S and 15% on Mn. A mode can be low because its atoms are heavy, so these shares needn't show which atom is held most loosely.", "At 300 K its phonons are strongly damped. Heat then also shifts their frequencies, which is left out, and can change the value by a third or more. The widths and the four-phonon share may be too high, and the conductivity too low, since the crystal has stiff bonds, with phonons up to 3355 cm⁻¹, and where such bonds swing, as in a molecular ion, this method can overstate four-phonon scattering. Hydrogen's zero-point motion is large, and its effect on the force constants is left out. In our test, r²SCAN gave LiH 1.5 times its measured conductivity, and NaH 3 times a pressed pellet's.", "A separate calculation of its harmonic spectrum, by frozen waves, found no imaginary mode at its own wavevectors."]}, "run_times": {"this_property": ["Drawing of randomly displaced supercells: 2 s on 4 vCPUs (AMD EPYC).", "r²SCAN+U single point, 74 runs (spin-polarised): from 12 s (78 atoms, 4 k-points) to 53 s (130 atoms, 6 k-points) on 16 vCPUs (AMD EPYC), summing to 27 min.", "PBEsol+U single point, 2 runs (26 atoms, spin-polarised): 8 s (36 k-points) and 23 s (144 k-points) on 16 vCPUs (AMD EPYC).", "PBEsol+U relaxation (26 atoms, 36 k-points, spin-polarised, 9 steps): 19 s on 16 vCPUs (AMD EPYC).", "PBEsol+U single point with band energies, 2 runs (26 atoms, 144 k-points, spin-polarised): 23 s (bands at 36 k-points) and 36 s (bands at 134 k-points) on 16 vCPUs (AMD EPYC).", "PBEsol+U DFPT permittivity and Born charges with their ground state (26 atoms, 36 k-points, further k-points of its own for the field's response, spin-polarised): 54 s on 16 vCPUs (AMD EPYC).", "phono3py and FourPhonon, phonon Boltzmann transport with three-phonon scattering and randomly sampled four-phonon processes, after a fit of force constants to given forces (26 atoms, 225 three-phonon q-points): 5.6 min on 16 vCPUs (AMD EPYC).", "Together these used 9.5 vCPU-hours."]}}